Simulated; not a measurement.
{"material": "BiScO₃/BaTiO₃ on DyScO₃(001)", "family": "junctions of perovskite oxides", "design": {"substrate": "DyScO3", "face": "001", "first": "BiScO3", "second": "BaTiO3"}, "junction": "BiScO₃/BaTiO₃ on DyScO₃(001)", "structure": "perovskite", "substrate": "DyScO₃", "face": "(001)", "method": {"program": "dft", "version": "0.2.0 for most permittivities and relaxations of superlattices", "settings": "PAW at 520 eV. Each layer is relaxed in r²SCAN as a strained bulk crystal. Its band edges are those of a dielectric-dependent hybrid, which is PBE0 with its share of exact exchange set once to the inverse of the layer's electronic permittivity in r²SCAN. r²SCAN adds the shifts from a finer k-mesh and from spin–orbit coupling. The potentials at the atoms of an r²SCAN superlattice line up the two layers, whose middles are held while the interfaces relax, and the barriers are the mean of its two interfaces'."}, "check_against_measurements": {"summary": "The barrier for holes was compared with five measured junctions (Schafranek et al., 2011; Treske et al., 2015; Baniecki et al., 2017; Kim et al., 2019; Hoffmann et al., 2026), which are too few for a verdict. Two of the five are photoemission values that their authors think 0.3 and 0.4 eV too small, and two more junctions were left out since laboratories disagree. Its mean error was 0.58 eV in a value, more than the measured values' mean size of 0.34 eV, and 0.43 eV in a change between two junctions, which beats predicting no change (0.73 eV) only through one of the five. Two barriers calculated as 1.1 eV were measured as 0.16 and 0.30 eV, and one calculated as −0.54 eV as 0.15 eV. HSE06, which hadn't been chosen beforehand, did better on the same five, with 0.37 eV in a value and 0.16 eV in a change. The barrier for electrons did worse than predicting no change, with a mean error of 1.2 eV on six junctions, whose values were derived from valence offsets and gaps, or from tunnelling fits that their authors call underestimates (Kim et al., 2017 and 2019; Cho et al., 2021). Alloys and the gaps are unchecked.", "properties": {"barrier for holes": {"bar": "missed, with too few cases, an error in a change of 0.43 eV, against a bar of 0.35 and 0.73 for predicting no change, and an error in a value of 0.58 eV, against a bar of 0.17", "least_change_taken_as_resolved": "0.75 eV"}}, "failed": {"barrier for electrons": "an error in a change of 0.83 eV, against a bar of 0.13 and 0.27 for predicting no change"}}, "warnings": "An alloy is one small ordered cell, the interfaces are undoped, and the atoms don't vibrate. Whether a layer could be grown, or would relax its strain, separate or take another structure, is untested. Each bulk layer keeps a centre of inversion, so a ferroelectric is calculated unpolarised. The superlattice's free planes can polarise. In five junctions with a titanate, barring their moves in the plane changed the r²SCAN line-up by up to 0.05 eV. Relaxed in the DFT code's r²SCAN, eleven alloys' lattice constants lay from 0.1% below to 0.8% above the interpolated ones, so an alloy's strains can be out by that much. Two B cations in equal amounts are in rock-salt order, whose gap may be far from a random alloy's. The layers share an AO plane at one interface and a BO₂ plane at the other, and the barriers are the mean of the two. Those planes leave no charge even where the cations' valences differ, so any electron gas is left out.", "definitions": "The barrier for electrons is the second layer's conduction edge less the first's, and that for holes is the first's valence edge less the second's. Of the four methods, the last is the result, and the only one that the check against measurements speaks of. The substrate only sets the lattice in the plane. Strain is positive under tension, against a lattice that in an alloy is interpolated linearly between calculated ones.", "barriers_from_the_first_layer_into_the_second_eV": {"r²SCAN": {"electrons": -1.829, "holes": 0.655}, "HSE06": {"electrons": -1.696, "holes": 0.922}, "dielectric-dependent hybrid": {"electrons": -1.707, "holes": 0.818}, "that hybrid with spin–orbit coupling": {"electrons": -1.198, "holes": 0.786}}, "calculated_alignment": "staggered (type II)", "layers": [{"material": "BiScO₃", "is_an_ordered_model_of_an_alloy": false, "strains_along_the_cell_vectors_in_the_plane_percent": [-2.28, -2.28], "principal_strains_in_the_plane_percent": [-2.28, -2.28], "strain_along_the_growth_percent": 2.02, "mean_bonds_A": {"Sc–O": 2.102}, "mean_B_O_B_angles_degrees": {"in the plane": 142.8, "across the plane": 145.6}, "electronic_permittivity_r2scan": 6.05, "share_of_exact_exchange": 0.165, "orbitals_of_the_edges_r2scan": {"valence": {"O 2p": 0.759, "Sc 3d": 0.027, "Bi 6s": 0.194, "Bi 6p": 0.011}, "conduction": {"O 2s": 0.128, "O 2p": 0.108, "Sc 3s": 0.006, "Sc 4s": 0.011, "Sc 3d": 0.247, "Bi 6p": 0.5}}, "gap_eV": {"r²SCAN": 3.338, "HSE06": 3.999, "dielectric-dependent hybrid": 4.098, "that hybrid with spin–orbit coupling": 3.61}, "structure_before_relaxing_A": {"symbols": ["O", "O", "O", "O", "O", "O", "O", "O", "O", "O", "O", "O", "Sc", "Sc", "Sc", "Sc", "Bi", "Bi", "Bi", "Bi"], "cell": [[5.567, 0.0, 0.0], [0.0, 5.567, 0.0], [0.0, 0.0, 8.169366]], "positions": [[1.252575, 1.530925, -0.204228], [4.036075, 1.252575, 0.204228], [1.530925, 4.314425, -0.204228], [4.314425, 4.036075, 0.204228], [0.278358, 0.0, 2.042342], [2.505142, 2.7835, 2.042342], [1.252575, 1.530925, 4.288912], [4.036075, 1.252575, 3.880455], [1.530925, 4.314425, 4.288912], [4.314425, 4.036075, 3.880455], [-0.278358, 0.0, 6.127025], [3.061858, 2.7835, 6.127025], [0.0, 0.0, 0.0], [2.7835, 2.7835, 0.0], [0.0, 0.0, 4.084683], [2.7835, 2.7835, 4.084683], [2.7835, 0.0, 2.042342], [0.0, 2.7835, 2.042342], [2.7835, 0.0, 6.127025], [0.0, 2.7835, 6.127025]]}, "structure_after_relaxing_A": {"symbols": ["O", "O", "O", "O", "O", "O", "O", "O", "O", "O", "O", "O", "Sc", "Sc", "Sc", "Sc", "Bi", "Bi", "Bi", "Bi"], "cell": [[5.567, 0.0, 0.0], [0.0, 5.567, 0.0], [0.0, 0.0, 8.219377]], "positions": [[1.044136, 1.721111, 7.760505], [3.827636, 1.062389, 0.458872], [1.739364, 4.504611, 7.760505], [4.522864, 3.845889, 0.458872], [0.616609, 0.154525, 2.054844], [2.166891, 2.938025, 2.054844], [1.044136, 1.721111, 4.568561], [3.827636, 1.062389, 3.650816], [1.739364, 4.504611, 4.568561], [4.522864, 3.845889, 3.650816], [4.950391, -0.154525, 6.164533], [3.400109, 2.628975, 6.164533], [0.0, -0.0, -0.0], [2.7835, 2.7835, -0.0], [-0.0, -0.0, 4.109689], [2.7835, 2.7835, 4.109689], [2.839298, -0.204155, 2.054844], [-0.055798, 2.579345, 2.054844], [2.727702, 0.204155, 6.164533], [0.055798, 2.987655, 6.164533]]}}, {"material": "BaTiO₃", "is_an_ordered_model_of_an_alloy": false, "strains_along_the_cell_vectors_in_the_plane_percent": [-1.45, -1.45], "principal_strains_in_the_plane_percent": [-1.45, -1.45], "strain_along_the_growth_percent": 1.09, "mean_bonds_A": {"Ti–O": 1.985}, "mean_B_O_B_angles_degrees": {"in the plane": 180.0, "across the plane": 180.0}, "electronic_permittivity_r2scan": 6.02, "share_of_exact_exchange": 0.166, "orbitals_of_the_edges_r2scan": {"valence": {"O 2p": 1.0}, "conduction": {"Ti 3d": 1.0}}, "gap_eV": {"r²SCAN": 2.164, "HSE06": 3.224, "dielectric-dependent hybrid": 3.209, "that hybrid with spin–orbit coupling": 3.198}, "structure_before_relaxing_A": {"symbols": ["O", "O", "O", "O", "O", "O", "O", "O", "O", "O", "O", "O", "Ti", "Ti", "Ti", "Ti", "Ba", "Ba", "Ba", "Ba"], "cell": [[5.567, 0.0, 0.0], [0.0, 5.567, 0.0], [0.0, 0.0, 8.05839]], "positions": [[1.252575, 1.530925, -0.201482], [4.036075, 1.252575, 0.201482], [1.530925, 4.314425, -0.201482], [4.314425, 4.036075, 0.201482], [0.278319, 0.0, 2.014597], [2.505181, 2.7835, 2.014597], [1.252575, 1.530925, 4.230677], [4.036075, 1.252575, 3.827713], [1.530925, 4.314425, 4.230677], [4.314425, 4.036075, 3.827713], [-0.278319, 0.0, 6.043792], [3.061819, 2.7835, 6.043792], [0.0, 0.0, 0.0], [2.7835, 2.7835, 0.0], [0.0, 0.0, 4.029195], [2.7835, 2.7835, 4.029195], [2.7835, 0.0, 2.014597], [0.0, 2.7835, 2.014597], [2.7835, 0.0, 6.043792], [0.0, 2.7835, 6.043792]]}, "structure_after_relaxing_A": {"symbols": ["O", "O", "O", "O", "O", "O", "O", "O", "O", "O", "O", "O", "Ti", "Ti", "Ti", "Ti", "Ba", "Ba", "Ba", "Ba"], "cell": [[5.567, 0.0, 0.0], [0.0, 5.567, 0.0], [0.0, 0.0, 8.074973]], "positions": [[1.391742, 1.391782, 8.074937], [4.175242, 1.391718, 3.6e-05], [1.391758, 4.175282, 8.074937], [4.175258, 4.175218, 3.6e-05], [3e-06, 4e-06, 2.018743], [2.783497, 2.783504, 2.018743], [1.391742, 1.391782, 4.037522], [4.175242, 1.391718, 4.037451], [1.391758, 4.175282, 4.037522], [4.175258, 4.175218, 4.037451], [5.566997, -4e-06, 6.056229], [2.783503, 2.783496, 6.056229], [0.0, 0.0, 0.0], [2.7835, 2.7835, 0.0], [0.0, 0.0, 4.037486], [2.7835, 2.7835, 4.037486], [2.78347, -1e-06, 2.018743], [3e-05, 2.783499, 2.018743], [2.78353, 1e-06, 6.056229], [-3e-05, 2.783501, 6.056229]]}}], "superlattice": {"thicknesses_A": {"BaTiO₃": 22.2, "BiScO₃": 26.7}, "atoms_held": [1, 3, 6, 8, 11, 14, 17, 20, 23, 26, 29, 31, 34, 36, 39, 42, 45, 48, 51, 53, 56, 59, 63, 66, 70, 73, 76, 79, 82, 85, 89, 92, 95, 98, 102, 105, 108, 111, 115, 118], "structure_before_relaxing_A": {"symbols": ["O", "O", "O", "O", "O", "O", "O", "O", "O", "O", "O", "O", "O", "O", "O", "O", "O", "O", "O", "O", "O", "O", "O", "O", "O", "O", "O", "O", "O", "O", "O", "O", "O", "Ti", "Ti", "Ti", "Ti", "Ti", "Ti", "Ti", "Ti", "Ti", "Ti", "Ti", "Ba", "Ba", "Ba", "Ba", "Ba", "Ba", "Ba", "Ba", "Ba", "Ba", "Ba", "O", "O", "O", "O", "O", "O", "O", "O", "O", "O", "O", "O", "O", "O", "O", "O", "O", "O", "O", "O", "O", "O", "O", "O", "O", "O", "O", "O", "O", "O", "O", "O", "O", "O", "O", "O", "O", "O", "O", "Sc", "Sc", "Sc", "Sc", "Sc", "Sc", "Sc", "Sc", "Sc", "Sc", "Sc", "Sc", "Sc", "Bi", "Bi", "Bi", "Bi", "Bi", "Bi", "Bi", "Bi", "Bi", "Bi", "Bi", "Bi", "Bi"], "cell": [[5.567, 0.0, 0.0], [0.0, 5.567, 0.0], [0.0, 0.0, 48.919151]], "positions": [[1.391742, 1.391782, 48.919115], [1.391742, 1.391782, 8.074937], [1.391742, 1.391782, 16.14991], [4.175242, 1.391718, 8.075009], [4.175242, 1.391718, 16.149982], [1.391758, 4.175282, 48.919115], [1.391758, 4.175282, 8.074937], [1.391758, 4.175282, 16.14991], [4.175258, 4.175218, 8.075009], [4.175258, 4.175218, 16.149982], [3e-06, 4e-06, 2.018743], [3e-06, 4e-06, 10.093716], [3e-06, 4e-06, 18.168689], [2.783497, 2.783504, 2.018743], [2.783497, 2.783504, 10.093716], [2.783497, 2.783504, 18.168689], [1.391742, 1.391782, 4.037522], [1.391742, 1.391782, 12.112495], [1.391742, 1.391782, 20.187468], [4.175242, 1.391718, 4.037451], [4.175242, 1.391718, 12.112424], [4.175242, 1.391718, 20.187397], [1.391758, 4.175282, 4.037522], [1.391758, 4.175282, 12.112495], [1.391758, 4.175282, 20.187468], [4.175258, 4.175218, 4.037451], [4.175258, 4.175218, 12.112424], [4.175258, 4.175218, 20.187397], [5.566997, 5.566996, 6.056229], [5.566997, 5.566996, 14.131202], [2.783503, 2.783496, 6.056229], [2.783503, 2.783496, 14.131202], [2.783503, 2.783496, 22.206175], [0.0, -0.0, 0.0], [0.0, -0.0, 8.074973], [0.0, -0.0, 16.149946], [2.7835, 2.7835, 8.074973], [2.7835, 2.7835, 16.149946], [0.0, -0.0, 4.037486], [0.0, -0.0, 12.112459], [0.0, -0.0, 20.187432], [2.7835, 2.7835, 4.037486], [2.7835, 2.7835, 12.112459], [2.7835, 2.7835, 20.187432], [2.78347, 5.566999, 2.018743], [2.78347, 5.566999, 10.093716], [2.78347, 5.566999, 18.168689], [3e-05, 2.783499, 2.018743], [3e-05, 2.783499, 10.093716], [3e-05, 2.783499, 18.168689], [2.78353, 1e-06, 6.056229], [2.78353, 1e-06, 14.131202], [5.56697, 2.783501, 6.056229], [5.56697, 2.783501, 14.131202], [5.56697, 2.783501, 22.206175], [1.044136, 1.721111, 23.802148], [1.044136, 1.721111, 32.021525], [1.044136, 1.721111, 40.240902], [3.827636, 1.062389, 24.719892], [3.827636, 1.062389, 32.939269], [3.827636, 1.062389, 41.158646], [3.827636, 1.062389, 0.458872], [1.739364, 4.504611, 23.802148], [1.739364, 4.504611, 32.021525], [1.739364, 4.504611, 40.240902], [4.522864, 3.845889, 24.719892], [4.522864, 3.845889, 32.939269], [4.522864, 3.845889, 41.158646], [4.522864, 3.845889, 0.458872], [0.616609, 0.154525, 26.315864], [0.616609, 0.154525, 34.535241], [0.616609, 0.154525, 42.754618], [2.166891, 2.938025, 26.315864], [2.166891, 2.938025, 34.535241], [2.166891, 2.938025, 42.754618], [1.044136, 1.721111, 28.829581], [1.044136, 1.721111, 37.048958], [1.044136, 1.721111, 45.268335], [3.827636, 1.062389, 27.911836], [3.827636, 1.062389, 36.131213], [3.827636, 1.062389, 44.35059], [1.739364, 4.504611, 28.829581], [1.739364, 4.504611, 37.048958], [1.739364, 4.504611, 45.268335], [4.522864, 3.845889, 27.911836], [4.522864, 3.845889, 36.131213], [4.522864, 3.845889, 44.35059], [4.950391, 5.412475, 22.206176], [4.950391, 5.412475, 30.425553], [4.950391, 5.412475, 38.64493], [4.950391, 5.412475, 46.864307], [3.400109, 2.628975, 30.425553], [3.400109, 2.628975, 38.64493], [3.400109, 2.628975, 46.864307], [0.0, 0.0, 24.26102], [0.0, 0.0, 32.480397], [0.0, 0.0, 40.699774], [2.7835, 2.7835, 24.26102], [2.7835, 2.7835, 32.480397], [2.7835, 2.7835, 40.699774], [2.7835, 2.7835, -0.0], [0.0, 0.0, 28.370709], [0.0, 0.0, 36.590086], [0.0, 0.0, 44.809463], [2.7835, 2.7835, 28.370709], [2.7835, 2.7835, 36.590086], [2.7835, 2.7835, 44.809463], [2.839298, 5.362845, 26.315864], [2.839298, 5.362845, 34.535241], [2.839298, 5.362845, 42.754618], [5.511202, 2.579345, 26.315864], [5.511202, 2.579345, 34.535241], [5.511202, 2.579345, 42.754618], [2.727702, 0.204155, 22.206176], [2.727702, 0.204155, 30.425553], [2.727702, 0.204155, 38.64493], [2.727702, 0.204155, 46.864307], [0.055798, 2.987655, 30.425553], [0.055798, 2.987655, 38.64493], [0.055798, 2.987655, 46.864307]]}, "structure_after_relaxing_A": {"symbols": ["O", "O", "O", "O", "O", "O", "O", "O", "O", "O", "O", "O", "O", "O", "O", "O", "O", "O", "O", "O", "O", "O", "O", "O", "O", "O", "O", "O", "O", "O", "O", "O", "O", "Ti", "Ti", "Ti", "Ti", "Ti", "Ti", "Ti", "Ti", "Ti", "Ti", "Ti", "Ba", "Ba", "Ba", "Ba", "Ba", "Ba", "Ba", "Ba", "Ba", "Ba", "Ba", "O", "O", "O", "O", "O", "O", "O", "O", "O", "O", "O", "O", "O", "O", "O", "O", "O", "O", "O", "O", "O", "O", "O", "O", "O", "O", "O", "O", "O", "O", "O", "O", "O", "O", "O", "O", "O", "O", "O", "Sc", "Sc", "Sc", "Sc", "Sc", "Sc", "Sc", "Sc", "Sc", "Sc", "Sc", "Sc", "Sc", "Bi", "Bi", "Bi", "Bi", "Bi", "Bi", "Bi", "Bi", "Bi", "Bi", "Bi", "Bi", "Bi"], "cell": [[5.567, 0.0, 0.0], [0.0, 5.567, 0.0], [0.0, 0.0, 48.919151]], "positions": [[1.161631, 1.542749, 48.553834], [1.391742, 1.391782, 8.074937], [1.388891, 1.422917, 16.137551], [4.175242, 1.391718, 8.075009], [4.162128, 1.425804, 16.149003], [1.573735, 4.453676, 48.506116], [1.391758, 4.175282, 8.074937], [1.377749, 4.209088, 16.133887], [4.175258, 4.175218, 8.075009], [4.174644, 4.208278, 16.14502], [0.100359, 0.003262, 1.949052], [3e-06, 4e-06, 10.093716], [0.006915, -0.015048, 18.155786], [2.713965, 2.802553, 2.0862], [2.783497, 2.783504, 10.093716], [2.750629, 2.783498, 18.147318], [1.406083, 1.400359, 4.06425], [1.391742, 1.391782, 12.112495], [1.342621, 1.344995, 20.197032], [4.181304, 1.418032, 4.013199], [4.175242, 1.391718, 12.112424], [4.149213, 1.34801, 20.105243], [1.373919, 4.196511, 4.067747], [1.391758, 4.175282, 12.112495], [1.370792, 4.138133, 20.216465], [4.188027, 4.21667, 4.014697], [4.175258, 4.175218, 12.112424], [4.136593, 4.123929, 20.139191], [5.558958, 5.56969, 6.045593], [5.566997, 5.566996, 14.131202], [2.792784, 2.787648, 6.085406], [2.783503, 2.783496, 14.131202], [2.878178, 2.560449, 22.138859], [-0.079358, 0.049067, -0.020654], [0.0, 0.0, 8.074973], [0.00543, -0.060731, 16.136184], [2.7835, 2.7835, 8.074973], [2.784385, 2.724479, 16.143129], [0.009724, -0.066856, 4.071638], [0.0, 0.0, 12.112459], [0.032313, 0.062164, 20.147935], [2.773459, 2.714306, 4.005708], [2.7835, 2.7835, 12.112459], [2.819976, 2.859353, 20.156094], [2.784625, 5.537654, 2.031132], [2.78347, 5.566999, 10.093716], [2.784261, 5.567881, 18.164412], [-0.005221, 2.750695, 2.039025], [3e-05, 2.783499, 10.093716], [-0.000802, 2.778916, 18.149956], [2.786921, -0.01175, 6.065916], [2.78353, 1e-06, 14.131202], [5.56524, 2.770357, 6.066235], [5.56697, 2.783501, 14.131202], [5.625178, 2.852977, 22.173735], [1.046392, 1.774898, 24.281052], [1.044136, 1.721111, 32.021525], [1.046833, 1.720163, 40.23057], [3.844428, 1.029049, 24.277077], [3.827636, 1.062389, 32.939269], [3.823891, 1.066112, 41.157902], [4.029546, 1.160759, 0.073181], [1.847949, 4.57626, 23.886254], [1.739364, 4.504611, 32.021525], [1.734925, 4.504765, 40.234003], [4.545489, 3.849592, 24.733007], [4.522864, 3.845889, 32.939269], [4.520666, 3.851847, 41.163409], [4.478137, 3.990098, 0.042617], [0.612856, 0.057729, 26.379991], [0.616609, 0.154525, 34.535241], [0.626387, 0.165126, 42.736368], [2.224342, 3.068076, 26.368674], [2.166891, 2.938025, 34.535241], [2.161483, 2.942361, 42.738009], [1.042937, 1.738546, 28.836905], [1.044136, 1.721111, 37.048958], [1.111329, 1.68572, 45.299161], [3.794668, 1.056628, 27.965155], [3.827636, 1.062389, 36.131213], [3.841388, 1.06805, 44.341742], [1.73333, 4.512444, 28.838235], [1.739364, 4.504611, 37.048958], [1.750967, 4.520795, 45.243868], [4.46151, 3.903972, 27.88212], [4.522864, 3.845889, 36.131213], [4.571859, 3.823201, 44.406903], [5.277651, 5.566041, 22.156199], [4.95003, 5.416455, 30.441821], [4.950391, 5.412475, 38.64493], [5.048813, 5.398125, 46.83226], [3.41121, 2.647331, 30.446484], [3.400109, 2.628975, 38.64493], [3.330319, 2.653106, 46.797804], [0.129783, -0.016824, 24.313065], [0.0, 0.0, 32.480397], [-0.000198, 0.005821, 40.692667], [2.763969, 2.809377, 24.291231], [2.7835, 2.7835, 32.480397], [2.779938, 2.788347, 40.693009], [2.806446, 2.827927, -0.090373], [-0.022409, 0.013658, 28.394932], [0.0, 0.0, 36.590086], [0.027445, 0.028369, 44.792794], [2.820812, 2.789857, 28.427366], [2.7835, 2.7835, 36.590086], [2.758454, 2.792204, 44.781059], [2.842285, 5.302699, 26.340609], [2.839298, 5.362845, 34.535241], [2.839261, 5.379648, 42.754496], [5.610187, 2.601887, 26.279364], [5.511202, 2.579345, 34.535241], [5.502201, 2.593784, 42.757111], [3.037312, 0.272409, 22.312796], [2.729615, 0.206685, 30.419305], [2.727702, 0.204155, 38.64493], [2.68446, 0.246087, 46.855206], [0.07811, 2.99423, 30.442701], [0.055798, 2.987655, 38.64493], [-0.042391, 3.094662, 46.893582]]}}, "run_times": ["r²SCAN relaxation of a strained layer in the DFT code, 4 runs (20 atoms): 19 to 47 s each on 16 vCPUs (AMD EPYC).", "r²SCAN bands and permittivity of a strained layer in the DFT code, 2 runs (20 atoms): 41 to 120 s each on 16 vCPUs (AMD EPYC, Intel Xeon).", "r²SCAN, HSE06, dielectric-dependent hybrid and spin–orbit levels of a strained layer in the DFT code, 2 runs (20 atoms): 168 to 307 s each on 16 vCPUs (Intel Xeon).", "r²SCAN relaxation of the superlattice (120 atoms): 436 s on 16 vCPUs (AMD EPYC)."]}